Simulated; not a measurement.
{"formula": "MnB4O7", "space_group": "Cmcm", "property": "orbital make-up of the electronic states", "method": {"name": "r²SCAN+U (U = 1.7 eV on Mn), with Löwdin's projections of the states", "program": "our DFT code", "known_error": "In our tests on eleven compounds of Cr to Ni, VASP's U, which acts on other orbitals than our DFT code's, gave the d states 1 to 9 points more of the valence edge, in one made the lowest empty state another band's, and moved the d states' centre up by up to 0.4 eV and the anion's p down by up to 0.6 in the five where those were compared, while another choice of orbitals often changes a share by 10 to 60% of itself."}, "notes": ["Our DFT code projects the states on free atoms' orbitals, made orthogonal by Löwdin's method, and our own script averages over energy, so counts and shares are approximate.", "A shell's centre is the mean energy of the middle 80% of its filled states, over all its element's atoms, and its marks are the means around their 10% and 90% points. Its count includes its share of the bonds, so a formally empty shell has one too.", "What a shell has below the lowest energy that is counted, as in the 2s bands of N, O and F, is left out, so its count can be short.", "Energies are from the valence-band top, and states are counted down to −12 eV. A shell may have gaps between its marks, so its centre is a mean and needn't be a level. Weight in a distant band can pull a mark far out, and the centre too.", "The U lowers the filled states of the shell that it acts on and raises the empty ones, so these figures depend on its size.", "The shares of the highest filled and the lowest empty state are means over any states that are degenerate with them. Those within 0.3 eV can differ, since a flatter band nearby can outweigh that state.", "The rest of the states lies in shells that aren't named, such as most elements' outer s, or in no orbital, as between the atoms. Most metals' empty p shells aren't projected on, so their neighbours' counts and shares take in part of that weight.", "The remaining notes are on the crystal's structure and ground state.", "A real form can lie above another if it is made at high pressure or temperature. DFT can also misrank two forms, as r²SCAN puts rutile above anatase, and hcp Co above bcc.", "In our tests on oxides of divalent Mn or Ni, the gap in r²SCAN with a U was mostly too narrow, by up to 1.8 eV.", "r²SCAN+U can choose the wrong magnetic order, or give one to a crystal that really has none."], "values": {"filled_shells": {"Mn 3d": {"electrons_per_atom": 5.2, "centre_eV": -2.01, "lower_mark_eV": -4.6, "upper_mark_eV": -0.4}, "B 2p": {"electrons_per_atom": 1.1, "centre_eV": -7.01, "lower_mark_eV": -9.3, "upper_mark_eV": -4.0}, "O 2p": {"electrons_per_atom": 4.9, "centre_eV": -4.76, "lower_mark_eV": -9.0, "upper_mark_eV": -1.6}}, "shares_within_0.3_eV_of_the_valence_band_top_percent": {"Mn 3d": 58, "O 2p": 36, "B 2p": 1, "the rest": 5}, "shares_within_0.3_eV_of_the_conduction_band_bottom_percent": {"Mn 3d": 91, "O 2p": 3, "B 2p": 2, "the rest": 4}, "shares_of_the_highest_filled_state_percent": {"Mn 3d": 54, "O 2p": 41, "B 2p": 1, "the rest": 5}, "shares_of_the_lowest_empty_state_percent": {"Mn 3d": 88, "B 2p": 4, "O 2p": 2, "the rest": 6}}, "structure": {"cell": {"a": 10.888, "b": 6.65, "c": 5.191}, "sites": [["Mn", "4c", 0, 0.2223, 0.25], ["B", "8e", 0.293, 0, 0], ["B", "8g", 0.1194, 0.7966, 0.25], ["O", "4c", 0, 0.9015, 0.25], ["O", "8g", 0.2156, 0.9737, 0.25], ["O", "16h", 0.1331, 0.3222, 0.5234]], "relaxed_in": "r²SCAN+U (U = 1.7 eV on Mn)", "starting_structure": "a calculated one from the Materials Project"}, "ground_state": {"method": "r²SCAN+U", "program": "our DFT code", "energy_above_hull_meV_per_atom": 31, "magnetic_order": "antiferromagnetic"}, "notes_on_the_results": {"notes": ["The remaining notes are on the crystal's structure and ground state.", "The crystal lies 31 meV per atom above another structure of this formula, one from the Materials Project in space group Pbca."]}, "run_times": {"this_property": ["Our DFT code, r²SCAN+U single point with density of states (48 atoms, 75 k-points, 600-point k-mesh for the density of states, spin-polarised): 2.5 min on 16 vCPUs (AMD EPYC)."]}}